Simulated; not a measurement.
{"formula": "K3Mg(CO3)(PO4)", "space_group": "Pmmn", "property": "band gap", "method": {"name": "HSE06, without phonons or spin–orbit coupling, but for the values that name the coupling", "program": "dft"}, "notes": ["Coordinates of k are in the reciprocal axes of the conventional cell."], "structure": {"origin_choice": 2, "cell": {"a": 5.606, "b": 6.785, "c": 9.388}, "sites": [["K", "2a", 0.25, 0.25, 0.0696], ["K", "4e", 0.25, 0.5111, 0.7068], ["Mg", "2b", 0.25, 0.75, 0.35], ["C", "2b", 0.25, 0.75, 0.0811], ["P", "2a", 0.25, 0.25, 0.421], ["O", "2b", 0.25, 0.75, 0.9448], ["O", "4e", 0.25, 0.0647, 0.3261], ["O", "4f", 0.0256, 0.25, 0.5161], ["O", "4f", 0.5529, 0.25, 0.8465]], "relaxed_in": "r²SCAN", "starting_structure": "a calculated one from the Materials Project"}, "values": {"band_gap_eV": 6.58, "gap_type": "direct", "valence_top_at": "Γ", "conduction_bottom_at": "Γ", "least_direct_gap_eV": 6.58, "band_gap_with_spin_orbit_eV": 6.58}, "ground_state": {"method": "r²SCAN", "program": "dft", "energy_above_hull_meV_per_atom": 0, "band_gap_eV": 5.45, "magnetic_order": "none"}, "notes_on_the_results": {"notes": ["The valence bands are as high at a point near k = (0, 0.33, 0), to within 0.01 eV.", "Spin–orbit coupling doesn't change the gap in r²SCAN on this structure, and so is taken not to change HSE06's.", "The remaining notes are on the crystal's structure and ground state.", "The crystal's relaxation began in space group P2_1/m with 26 atoms in the primitive cell, and ended within 0.03 Å of the higher symmetry of space group Pmmn."], "on_the_method": {"known_error": "In our tests on 19 crystals other than halides to which it gave over 6 eV, HSE06 missed the measured gap, mostly an edge of absorption, by 0.65 eV on average, and was usually too narrow."}}, "run_times": {"this_property": ["HSE06 single point with band energies (26 atoms, 18 k-points, bands at 8 k-points): 33 s on 16 vCPUs (Intel Xeon).", "r²SCAN+SOC single point with band energies (26 atoms, 36 k-points, with a search for the band edges over many further k-points): 37 s on 16 vCPUs (Intel Xeon).", "Together these used 19 vCPU-minutes.", "Of these, the runs added for a study of the band edges with spin–orbit coupling (methods run: r²SCAN+SOC) used 9.9 vCPU-minutes.", "A calculation may also rest on runs that weren't added for it."]}}